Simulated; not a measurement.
{"formula": "Ta3Mn8Al", "space_group": "P3m1", "property": "electric field gradients and quadrupole couplings", "method": {"name": "r²SCAN", "program": "dft", "known_error": "In our tests on 74 crystals, none a known magnet or with a U, 83 quadrupole couplings lay typically 10% from the measured ones, but small ones can be far off, and in four salts with nearly degenerate d orbitals Fe's Mössbauer splittings were mostly 1.6 to 3 times too large."}, "notes": ["The gradients are for atoms at rest. Vzz is the tensor's principal value of largest size. A coupling is the size of eQVzz/h, for the isotope's tabulated quadrupole moment Q (Stone, IAEA, INDC(NDS)-0833, 2021). A site's number counts its element's sites in the structure's order.", "Spin–orbit coupling is left out, which can move the gradients at and beside Ta. In our tests it moved some heavy elements' by next to nothing, and Bi's in Bi₂Se₃ by over half.", "The remaining notes are on the crystal's structure and ground state.", "r²SCAN can give a metal moments that are too large, or that the real one lacks, and can choose the wrong order."], "caution": "Some of these results are doubtful; see the notes after them.", "structure": {"cell": {"a": 4.894, "c": 7.92}, "sites": [["Ta", "1a", 0, 0, 0], ["Ta", "1a", 0, 0, 0.3695], ["Ta", "1b", "1/3", "2/3", 0.5085], ["Mn", "1c", "2/3", "1/3", 0.4262], ["Mn", "1c", "2/3", "1/3", 0.9301], ["Mn", "3d", 0.4944, 0.5056, 0.1796], ["Mn", "3d", 0.8374, 0.1626, 0.6822], ["Al", "1b", "1/3", "2/3", 0.8699]], "relaxed_in": "r²SCAN", "starting_structure": "a calculated one from the Materials Project"}, "values": {"sites": {"Ta1": {"Vzz_1e21_V_per_m2": -12.3, "asymmetry": 0.39, "isotope": "181Ta", "quadrupole_coupling_size_MHz": 946, "highest_NQR_line_MHz": 200}, "Ta2": {"Vzz_1e21_V_per_m2": -3.69, "asymmetry": 0.19, "isotope": "181Ta", "quadrupole_coupling_size_MHz": 283, "highest_NQR_line_MHz": 60.3}, "Ta3": {"Vzz_1e21_V_per_m2": 8.64, "asymmetry": 0.65, "isotope": "181Ta", "quadrupole_coupling_size_MHz": 662, "highest_NQR_line_MHz": 136}, "Mn1": {"Vzz_1e21_V_per_m2": -1.44, "asymmetry": 0.67, "isotope": "55Mn", "quadrupole_coupling_size_MHz": 11.5, "highest_NQR_line_MHz": 3.2}, "Mn2": {"Vzz_1e21_V_per_m2": -3.99, "asymmetry": 0.08, "isotope": "55Mn", "quadrupole_coupling_size_MHz": 31.8, "highest_NQR_line_MHz": 9.53}, "Mn3": {"Vzz_1e21_V_per_m2": 2.7, "asymmetry": 0.9, "isotope": "55Mn", "quadrupole_coupling_size_MHz": 21.6, "highest_NQR_line_MHz": 5.79}, "Mn4": {"Vzz_1e21_V_per_m2": -2.97, "asymmetry": 0.54, "isotope": "55Mn", "quadrupole_coupling_size_MHz": 23.7, "highest_NQR_line_MHz": 6.76}, "Al": {"Vzz_1e21_V_per_m2": -0.78, "asymmetry": 0.96, "Vzz_axis": "at 45° to its shortest bond (to Mn)", "isotope": "27Al", "quadrupole_coupling_size_MHz": 2.76, "highest_NQR_line_MHz": 0.735}}}, "ground_state": {"method": "r²SCAN", "program": "dft", "energy_above_hull_meV_per_atom": 27, "magnetic_order": "antiferromagnetic"}, "notes_on_the_results": {"notes": ["By Löwdin's projections, Al's p orbital along the axis of Vzz holds 0.95 electrons, and the two across it 0.92 each on average. These counts move charge from anions to cations, so they compare only between sites with like neighbours, and to about 0.03 electron. In our tests an imbalance of under 0.2 electron followed the gradient poorly.", "At Ta1, Ta2, Ta3, Mn1, Mn2, Mn3 and Mn4, a coarser mesh of k-points may change the gradient by up to a quarter, or by 0.04 × 10²¹ V/m² where it is small.", "The gradients are those of the magnetic state, whose order, uneven filling of the orbitals or slight distortion can give a site a gradient or an asymmetry that the structure's symmetry forbids. Where it makes a site's atoms differ, the largest is given. Vzz runs from +2.60 to +2.70 at Mn3 and from −2.97 to −2.63 at Mn4. An NQR line leaves out the hyperfine field of that order, which would split it.", "Where the asymmetry is near 1, Vzz's sign and axis say little.", "The remaining notes are on the crystal's structure and ground state.", "A non-collinear magnetic order, of which none was calculated, is likely to be lower.", "In its magnetic order, a distortion strains the crystal by up to 1.0% and shifts atoms by up to 0.07 Å, which is averaged out in the structure that is given."]}, "run_times": {"this_property": ["r²SCAN single point with electric field gradients, 2 runs (24 atoms, spin-polarised): 2.6 min (288 k-points) and 5.0 min (648 k-points) on 16 vCPUs (AMD EPYC).", "r²SCAN single point (24 atoms, 288 k-points, spin-polarised): 2.7 min on 16 vCPUs (AMD EPYC).", "Together these used 2.7 vCPU-hours."]}}